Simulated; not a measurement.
{"formula": "CsZnVP6O18", "space_group": "P1", "property": "relaxed structure and formation energy", "method": {"name": "r²SCAN+U (U = 1 eV on V)", "program": "dft", "known_error": "On oxides and halides with a U in our tests, it missed measured formation enthalpies by 0.03 eV per atom and volumes by 1% on average. Its competing phases and elements may have used any of our builds. Put on one zero, their energies agreed within 0.13 meV per atom in nine of ten, but about one magnetic run in fifty ended in another state."}, "notes": ["A learned potential took the relaxation's first steps, and DFT finished it. No distortion of lower symmetry was looked for, except any that an order of spins or orbitals brings, so the crystal may be unstable against one.", "The hull is built from a list of measured and predicted phases of these elements, in the same method. Most of those were relaxed by a learned potential and then loosely by DFT, which in a few left the potential's cell as it was.", "The energies of the metals with a U, and of O₂, F₂ and Cl₂, each have a shift that is fitted to measured formation enthalpies.", "A label such as P1 counts that element's sites, in the structure's order.", "Our list of phases has no other structure of this formula, so none was compared.", "In our tests on oxides, the gap in r²SCAN with a U missed measured ones by 0.5 eV on average, and was about as often too wide as too narrow.", "r²SCAN+U can choose the wrong magnetic order, or give one to a crystal that really has none."], "caution": "Some of these results are doubtful; see the notes after them.", "structure": {"cell": {"a": 6.338, "b": 8.385, "c": 8.45, "alpha": 104.52, "beta": 106.38, "gamma": 101.29}, "sites": [["Cs", "1a", -0.034, 0.0062, 0.0013], ["Zn", "1a", 0.436, 0.8234, 0.2534], ["V", "1a", 0.475, 0.281, 0.8276], ["P", "1a", 0.3359, 0.6424, 0.8442], ["P", "1a", 0.3663, 0.8751, 0.6307], ["P", "1a", 0.5403, 0.2319, 0.4459], ["P", "1a", 0.5681, 0.4656, 0.2325], ["P", "1a", 0.9589, 0.3295, 0.7469], ["P", "1a", 0.9471, 0.776, 0.3238], ["O", "1a", 0.0739, 0.5221, 0.764], ["O", "1a", 0.1034, 0.8512, 0.5278], ["O", "1a", 0.0927, 0.7675, 0.2139], ["O", "1a", 0.1366, 0.2365, 0.7808], ["O", "1a", 0.3556, 0.7039, 0.6837], ["O", "1a", 0.4414, 0.0281, 0.7927], ["O", "1a", 0.399, 0.5633, 0.2012], ["O", "1a", 0.3584, 0.7928, -0.0098], ["O", "1a", 0.4178, 0.2477, 0.5748], ["O", "1a", 0.4464, 0.08, 0.2868], ["O", "1a", 0.4961, 0.5338, 0.8703], ["O", "1a", 0.5514, 0.3158, 0.0824], ["O", "1a", 0.5106, 0.8741, 0.5202], ["O", "1a", 0.5551, 0.4019, 0.3936], ["O", "1a", 0.8114, 0.3264, 0.8567], ["O", "1a", 0.7775, 0.8743, 0.2925], ["O", "1a", 0.8267, 0.5844, 0.313], ["O", "1a", 0.8055, 0.2517, 0.5456]], "relaxed_in": "r²SCAN+U (U = 1 eV on V)", "before_relaxation": {"source": "a calculated one from the Materials Project", "space_group": "P1", "cell": {"a": 6.44, "b": 8.556, "c": 8.577, "alpha": 104.46, "beta": 103.82, "gamma": 103.86}, "sites": [["Cs", "1a", 0, 0, 0], ["Zn", "1a", 0.4607, 0.829, 0.2653], ["V", "1a", 0.4584, 0.2752, 0.8182], ["P", "1a", 0.351, 0.6437, 0.8521], ["P", "1a", 0.3524, 0.8675, 0.629], ["P", "1a", 0.556, 0.2376, 0.4475], ["P", "1a", 0.5558, 0.4611, 0.2248], ["P", "1a", 0.9542, 0.3362, 0.7522], ["P", "1a", 0.9554, 0.7671, 0.32], ["O", "1a", 0.0861, 0.5354, 0.7997], ["O", "1a", 0.0912, 0.8118, 0.5197], ["O", "1a", 0.1142, 0.7781, 0.2183], ["O", "1a", 0.1187, 0.2386, 0.7731], ["O", "1a", 0.3577, 0.7041, 0.69], ["O", "1a", 0.3917, 0.0203, 0.7813], ["O", "1a", 0.405, 0.5684, 0.2151], ["O", "1a", 0.4086, 0.7961, 0.0033], ["O", "1a", 0.4178, 0.2367, 0.5671], ["O", "1a", 0.4917, 0.0855, 0.2945], ["O", "1a", 0.4917, 0.5252, 0.8531], ["O", "1a", 0.5032, 0.3074, 0.0707], ["O", "1a", 0.5105, 0.8821, 0.5279], ["O", "1a", 0.5547, 0.4017, 0.3892], ["O", "1a", 0.794, 0.3174, 0.8538], ["O", "1a", 0.801, 0.8722, 0.3066], ["O", "1a", 0.8179, 0.568, 0.2755], ["O", "1a", 0.8208, 0.2855, 0.5543]]}}, "values": {"formation_energy_eV_per_atom": -2.441, "energy_above_hull_meV_per_atom": 0, "band_gap_eV": 1.76, "gap_is_direct": false, "least_direct_gap_eV": 1.82, "density_g_per_cm3": 3.01, "volume_Å3_per_atom": 14.8, "magnetic_order": "ferromagnetic", "kind_of_order_is_decided_in_this_method": false, "net_moment_μB_per_formula_unit": 2.0, "dimensions_of_bonding": 3, "is_polar": true, "nearest_neighbours_Å": {"P–O": 1.48, "V–O": 2.0, "Zn–O": 2.04, "Cs–O": 3.08}, "neighbours": {"Cs": "14 O (7 at 3.08 to 3.42 and 7 at 3.86 to 4.14 Å) and 1 Zn at 3.95 Å [3 more O at 4.27 to 4.33 Å]", "Zn": "6 O at 2.04 to 2.08 Å [ZnO₆ octahedron, angles 86 to 94°]", "V": "6 O at 2.00 to 2.03 Å [VO₆ octahedron, angles 86 to 94°]", "P1, P2, P3, P4, P5 and P6": "4 O at 1.48 to 1.61 Å", "O1, O2, O14, O17 and O18": "2 P at 1.59 to 1.61 Å (131 to 139° apart)", "O3, O8, O10 and O16": "1 P at 1.48 Å, 1 Zn at 2.04 to 2.08 Å (P–O–Zn 130 to 137°) and 1 Cs at 3.08 to 3.35 Å", "O4, O6 and O15": "1 P at 1.49 to 1.50 Å, 1 V at 2.01 to 2.03 Å (P–O–V 132 to 139°) and 1 Cs at 3.24 to 3.42 Å", "O5": "2 P at 1.59 and 1.60 Å (138° apart) and 1 Cs at 3.94 Å", "O7": "1 P at 1.48 Å and 1 Zn at 2.06 Å (P–O–Zn 132°)", "O9 and O11": "1 P at 1.50 Å and 1 V at 2.00 to 2.03 Å (P–O–V 138 to 141°)", "O12": "1 P at 1.51 Å, 1 V at 2.00 Å (P–O–V 132°) and 1 Cs at 3.86 Å", "O13": "1 P at 1.48 Å, 1 Zn at 2.08 Å (P–O–Zn 133°) and 1 Cs at 3.99 Å"}, "shortest_distances_of_other_pairs_Å": {"Cs–P": 3.73}, "lowest_mixture_of_other_formulas": [{"formula": "CsZnP3O9", "space_group": "R3", "share_of_atoms": 0.518, "formation_energy_eV_per_atom": -2.404, "structure_is_by_analogy": true}, {"formula": "VP3O9", "space_group": "Cc", "share_of_atoms": 0.481, "formation_energy_eV_per_atom": -2.471, "structure_is_from": "the Materials Project"}], "energy_above_that_mixture_meV_per_atom": -4}, "notes_on_the_results": {"notes": ["The lowest orders that were compared lie within 1 meV per magnetic atom of each other, so in this method the crystal would order only below about 10 K, if at all, unless other pairs of spins couple more strongly.", "Through its 6 O, Zn shares corners with 6 P. Through its 6 O, V shares corners with 6 P. Through their 4 O, P1 to P4 each share corners with 1 Zn, 1 V and 2 P (P–O–P 131 to 139°). Through its 4 O, P5 shares corners with 2 V and 2 P (P–O–P 131 to 133°). Through its 4 O, P6 shares corners with 2 Zn and 2 P (P–O–P 133 to 134°). That count leaves out Cs.", "The formation energy is relative to bcc Cs, hcp Zn, V's fitted energy, black P (measured enthalpies usually start from red P or else from white P, which lies higher) and O₂'s fitted energy.", "The magnetic order is undecided, since the lowest states are too close to rank with confidence.", "Occupations of the d shells' natural orbitals, out of 1 for each spin, with U = 1 eV on V: V, majority 0.99 × 2, 0.22, 0.21, 0.12 and minority 0.19, 0.18, 0.09, 0.07, 0.06.", "The electrons with a U may settle in several states, and this is the lowest that a search found in this cell.", "The band gap is indirect, from the zone-boundary point k = (0, 0, 0.5) to the zone-boundary point k = (0.5, −0.5, 0). Both edges of the gap belong to the majority spin. The least direct gap within one spin lies at a point near k = (−0.26, 0.17, 0.3). Here k is in the reciprocal axes of the conventional cell."]}, "run_times": {"relaxation_and_ground_state": ["The learned potential PET-OMat, first guess at the structure, which DFT may not use (27 atoms): 16 s on 4 vCPUs (AMD EPYC).", "r²SCAN+U single point, 19 runs (spin-polarised): from 9 s (27 atoms, 18 k-points, light settings) to 3.0 min (27 atoms, 96 k-points) on 16 vCPUs, summing to 13 min.", "r²SCAN+U single point, 3 runs (27 atoms, light settings): from 15 s (18 k-points) to 64 s (12 k-points, spin-polarised) on 4 vCPUs (Intel Xeon), summing to 1.8 min.", "r²SCAN+U search for the lowest filling of the orbitals, 2 runs (27 atoms, 8 k-points, spin-polarised, light settings): 50 s to 5.6 min each on 4 vCPUs (Intel Xeon).", "r²SCAN+U relaxation (27 atoms, 36 k-points, spin-polarised, 15 steps): 2.7 min on 16 vCPUs (Intel Xeon).", "r²SCAN+U single point with band energies, 2 runs (27 atoms, 96 k-points, spin-polarised): 1.8 min (bands at 52 k-points) and 1.9 min (bands at 106 k-points) on 16 vCPUs (Intel Xeon).", "Together these used 5.7 vCPU-hours."]}}